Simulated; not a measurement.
{"formula": "ZrMnAu6", "space_group": "C2/m", "property": "orbital make-up of the electronic states", "method": {"name": "r²SCAN, with Löwdin's projections of the states", "program": "our DFT code", "known_error": "In our tests on 61 crystals, our DFT code and VASP agreed within 0.05 eV on a centre and 1 point on a share nine times in ten, but another choice of orbitals often changes a share by 10 to 60% of itself, and typically moves a centre by 0.1 eV, or by 0.3 for an early metal's d and 0.7 for a metal's p."}, "notes": ["Our DFT code projects the states on free atoms' orbitals, made orthogonal by Löwdin's method, and our own script averages over energy, so counts and shares are approximate.", "A shell's centre is the mean energy of the middle 80% of its filled states, over all its element's atoms, and its marks are the means around their 10% and 90% points. Its count includes its share of the bonds, so a formally empty shell has one too.", "Energies are from the Fermi level, and states are counted down to −12 eV, or −17 for Zr 4d. A shell may have gaps between its marks, so its centre is a mean and needn't be a level. Weight in a distant band can pull a mark far out, and the centre too.", "Densities of states are of both spins, and are converged to about 5%, except beside narrow peaks and in dips. Those at the Fermi level are averaged over about 0.1 eV, so beside a steep edge they take in its tail.", "These states are calculated without spin–orbit coupling, which would split Au 5d.", "The remaining notes are on the crystal's structure and ground state.", "r²SCAN can give a metal moments that are too large, or that the real one lacks, and can choose the wrong order."], "caution": "Some of these results are doubtful; see the notes after them.", "structure": {"cell": {"a": 9.07, "b": 4.198, "c": 8.406, "beta": 117.9}, "sites": [["Zr", "2a", 0, 0, 0], ["Mn", "2c", 0, 0, 0.5], ["Au", "4i", 0.2478, 0, 0.8708], ["Au", "4i", 0.252, 0, 0.3789], ["Au", "4i", 0.5, 0, 0.2502]], "relaxed_in": "r²SCAN", "starting_structure": "a calculated one from the Alexandria database"}, "values": {"filled_shells": {"Zr 4d": {"electrons_per_atom": 3.1, "centre_eV": -3.09, "lower_mark_eV": -6.8, "upper_mark_eV": -0.3}, "Mn 3d": {"electrons_per_atom": 5.4, "centre_eV": -3.64, "lower_mark_eV": -5.6, "upper_mark_eV": -2.2}, "Au 5d": {"electrons_per_atom": 9.7, "centre_eV": -4.87, "lower_mark_eV": -6.6, "upper_mark_eV": -3.0}}, "states_at_the_fermi_level_per_eV_per_atom": 0.36, "mean_states_per_eV_per_atom_in_ranges_from_the_fermi_level": {"−1.5 to 0 eV": 0.38, "−0.3 to 0 eV": 0.38, "0 to 0.3 eV": 0.35, "0 to 1.5 eV": 0.45}, "shares_at_the_fermi_level_percent": {"Zr 4d": 34, "Au 5d": 17, "Mn 3d": 9, "the rest": 40}, "states_at_the_fermi_level_per_eV_per_atom_of_its_element": {"Zr 4d": 1.0, "Mn 3d": 0.27, "Au 5d": 0.08}}, "ground_state": {"method": "r²SCAN", "program": "our DFT code", "energy_above_hull_meV_per_atom": 47, "magnetic_order": "ferromagnetic"}, "notes_on_the_results": {"notes": ["Within 1.5 eV of the Fermi level the density of states, per eV and atom and averaged over about 0.1 eV, is highest (0.84) at the upper end of that range. Within 1.5 eV of the Fermi level it is lowest (0.25) at the lower end of that range.", "The rest of the states lies in shells that aren't named, such as most elements' outer s, or in no orbital, as between the atoms. At the Fermi level it is so large that the named shells are a poor description. Most metals' empty p shells aren't projected on, so their neighbours' counts and shares take in part of that weight."]}, "run_times": {"this_property": ["Our DFT code, r²SCAN single point with density of states (8 atoms, 10×10×10 k-mesh, 18×18×18 k-mesh for the density of states, spin-polarised): 15 min on 16 vCPUs (AMD EPYC)."]}}